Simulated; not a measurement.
{"material": "amorphous SiO₂/largely crystalline HfO₂ with an oxide layer of 50% La and 50% Sr", "family": "dipole layers between amorphous silica and largely crystalline hafnia", "design": {"dopant": "La", "codopant": "Sr", "share": 50}, "added_cations_1e14_per_cm2": {"La": 3.63, "Sr": 3.63}, "method": "Learned potentials made this structure. NEP89 quenched the two films, and PET-MAD relaxed them, and then, with every mass set to 25 u, melted the middle of the stack at 5000 K, held it at 3200 K for 4.5 ps, cooled it to 1400 K in 9 ps and then to 100 K, and relaxed it. r²SCAN at 500 eV (PAW, Γ point, dipole correction) then relaxed it for up to 12 steps, towards 0.12 eV/Å. Atoms tagged 0 stayed where the potentials put them, and those tagged 2 moved as one body. The undoped stacks' and crystalline oxides' values were calculated beforehand in the DFT code, with the same PAW files. A threshold shift is the vacuum step of a blank, which is the same stack with a layer of HfO₂, less this stack's.", "check_against_measurements": "This method missed its check: for six elements, differences between mean shifts were 0.32 V off, where 0.25 was allowed and predicting no change gives 0.44. That supports a large change's direction, and not its size. The other quantities are unchecked. Measured with Sr alone, in other stacks: the most negative of five caps of unknown dose (Kirsch et al., Applied Physics Letters, 2008), whose shifts were 0.25 to 0.6 V in size (Sivasubramani et al., VLSI Symposium 2007).", "limits": "There is no silicon channel, gate metal or fixed charge, and the layer was put at the interface by hand. The potentials have no explicit long-range electrostatics. PET-MAD's energies favour large dipoles more than r²SCAN's do, so it probably exaggerates differences between layers. The slab's free faces can set its gap. The melt's height is fixed by an assumed volume for each oxide, which the added thickness mostly repeats.", "note": "This is one small glass. Its step scatters from glass to glass by 0.6 to 1.2 V, depending on the layer, so only the mean of many is a prediction. A state's shares are as the DFT code divides it among the atoms, and another division would give other shares.", "zero_of_the_shifts": "The blank only adds HfO₂ to HfO₂, which should shift nothing, yet its vacuum step lies 0.26 ± 0.05 V from that of the stack with no layer, for an unknown cause. So the zero of these shifts is unsure by about that much, and those from the blank were mostly more negative than the measured ones.", "threshold_shift_of_all_cells_V": {"mean": -0.976, "standard_error": 0.083, "cells": 127, "mean_from_the_stack_with_no_layer": -0.716}, "r2SCAN": {"vacuum_step_hafnia_less_silica_eV": -1.202, "slab_gap_eV": 3.986, "highest_filled_state_shares": {"Si": 0.03, "O": 0.96, "Hf": 0.0, "La": 0.0, "Sr": 0.01}, "lowest_empty_state_shares": {"Si": 0.0, "O": 0.44, "Hf": 0.55, "La": 0.01, "Sr": 0.0}, "threshold_shift_V": -0.664, "largest_force_left_eV_per_angstrom": 0.199, "dopants": {"La": {"effective_coordination_number": 5.75, "oxygen_bond_angstrom": 2.463, "share_of_its_oxygens_on_Si": 0.4, "share_of_its_oxygens_on_Hf": 0.65}, "Sr": {"effective_coordination_number": 5.5, "oxygen_bond_angstrom": 2.537, "share_of_its_oxygens_on_Si": 0.65, "share_of_its_oxygens_on_Hf": 0.5}}, "Si_O_Si_bridges": 42, "oxygens_on_one_Si": 13, "O_O_bonds": 0}, "structure_from_the_learned_potentials": {"cell_angstrom": [10.5, 10.5, 29.0], "elements": "Si O O O O Si O Si O O O O O O O O Si O O O O Si Si O Si Si Si Si O O O O O O O O O Si O O O Si Si O O O Si O Si Si Si Si O O Si O O O O O O O Si Si O O Si Si O Si O O O O O O O Hf O O O O O O Hf Hf Hf Hf Hf Hf Hf O O Hf Hf Hf Hf Hf Hf Hf Hf Hf Hf O O O O O Hf O O O Hf O O Hf O O O O O O O O O O O O O Hf O O Hf O O O O O Hf O O O O O O O O O O O La O Sr La Sr La O La O Sr Sr O", "tags": "000001100110010111111111100010001000000110111110011101001001010011111110221112121112121112222121111112212212211121221112221222122211222211122112111111111111111111", "positions_angstrom": [[9.438, 1.567, 7.331], [3.667, 6.087, 7.491], [10.252, 8.343, 5.711], [7.912, 2.169, 7.484], [0.241, 3.894, 8.613], [0.701, 9.905, 10.816], [5.754, 0.752, 13.947], [0.986, 3.529, 7.239], [6.335, 0.138, 7.246], [9.719, 4.086, 13.52], [5.231, 5.506, 12.003], [3.45, 8.221, 9.014], [4.907, 9.695, 5.354], [1.418, 2.302, 10.764], [9.073, 8.654, 8.21], [1.376, 5.391, 15.224], [1.556, 6.754, 14.364], [6.507, 10.063, 10.26], [1.116, 5.497, 10.355], [5.16, 5.197, 14.824], [1.404, 9.696, 12.249], [4.782, 6.753, 11.115], [6.524, 1.94, 13.193], [10.081, 0.605, 11.046], [10.081, 4.938, 9.965], [6.342, 1.71, 7.601], [2.511, 9.424, 8.424], [1.383, 8.343, 5.914], [5.554, 3.253, 13.251], [2.467, 2.821, 7.362], [5.47, 8.047, 7.294], [5.261, 2.635, 6.785], [6.931, 1.724, 11.642], [9.355, 0.16, 6.551], [1.267, 4.969, 6.565], [10.402, 2.577, 6.476], [9.43, 6.233, 8.951], [3.481, 10.419, 5.766], [10.253, 1.352, 8.725], [1.796, 10.168, 9.636], [7.374, 5.166, 13.295], [2.72, 5.62, 6.244], [9.072, 3.18, 14.758], [9.532, 3.388, 10.55], [5.869, 1.9, 9.164], [5.205, 6.449, 9.559], [2.015, 5.844, 11.647], [7.583, 8.795, 5.966], [6.082, 9.27, 6.431], [5.907, 1.033, 10.571], [5.808, 4.852, 13.361], [9.199, 7.735, 9.526], [2.229, 6.995, 5.481], [7.8, 2.296, 14.136], [9.071, 9.065, 6.622], [2.196, 9.582, 5.196], [5.47, 8.133, 11.623], [1.453, 8.596, 7.52], [3.56, 4.339, 5.578], [2.672, 4.504, 12.193], [3.37, 10.364, 7.406], [10.326, 8.515, 10.49], [4.518, 7.212, 8.303], [3.714, 2.834, 6.265], [7.804, 7.823, 10.36], [9.329, 5.675, 11.435], [6.937, 8.848, 11.251], [8.949, 5.474, 12.992], [8.517, 4.122, 15.895], [10.435, 2.053, 10.21], [4.424, 1.043, 11.164], [3.457, 1.497, 5.335], [0.254, 9.666, 21.778], [3.758, 1.892, 21.986], [3.55, 4.003, 17.512], [2.466, 5.727, 19.735], [9.252, 6.745, 13.979], [7.257, 0.42, 23.367], [8.008, 1.264, 16.909], [7.253, 9.666, 21.78], [4.412, 1.369, 17.461], [3.136, 7.075, 14.598], [2.183, 2.973, 20.176], [5.505, 6.827, 23.798], [7.775, 1.618, 18.9], [3.756, 0.419, 23.365], [2.881, 8.742, 16.164], [7.272, 8.506, 19.334], [2.769, 1.875, 16.52], [2.005, 8.258, 22.262], [9.006, 3.011, 22.282], [9.004, 4.385, 23.751], [2.006, 1.57, 23.802], [0.513, 5.73, 19.882], [5.506, 8.257, 22.262], [0.424, 9.331, 19.405], [9.983, 0.583, 16.581], [3.334, 5.18, 15.801], [6.852, 4.838, 19.726], [3.723, 4.107, 19.503], [3.653, 7.36, 19.135], [7.254, 5.677, 23.377], [3.755, 5.677, 23.376], [5.33, 8.276, 20.038], [9.004, 6.826, 23.797], [5.504, 9.631, 23.729], [3.292, 6.778, 17.206], [2.003, 4.385, 23.751], [5.506, 3.009, 22.283], [9.066, 9.697, 15.383], [4.553, 9.176, 15.332], [1.608, 0.466, 19.646], [0.255, 5.676, 23.375], [0.372, 9.384, 17.394], [3.753, 4.417, 21.797], [0.256, 0.42, 23.365], [7.547, 8.45, 17.395], [5.066, 5.68, 19.36], [9.078, 8.703, 20.163], [0.254, 4.418, 21.796], [5.505, 4.385, 23.751], [7.256, 4.419, 21.796], [2.046, 8.256, 20.156], [0.256, 1.895, 21.987], [9.008, 9.63, 23.73], [2.004, 6.826, 23.796], [3.043, 3.202, 15.104], [3.755, 7.14, 21.98], [0.254, 7.14, 21.979], [9.006, 8.256, 22.262], [5.361, 3.081, 20.18], [8.996, 2.694, 20.2], [2.007, 3.009, 22.282], [9.006, 1.569, 23.804], [7.255, 7.14, 21.979], [7.257, 1.895, 21.988], [0.111, 7.171, 18.657], [0.134, 4.215, 18.855], [0.436, 2.225, 19.386], [5.508, 1.569, 23.804], [2.006, 9.632, 23.731], [0.968, 1.984, 17.447], [7.141, 3.483, 18.361], [3.75, 9.665, 21.777], [10.194, 2.015, 15.048], [3.19, 6.934, 11.28], [7.792, 6.448, 19.253], [7.609, 9.249, 12.632], [6.595, 0.056, 19.139], [1.154, 6.652, 12.799], [9.782, 8.911, 13.287], [2.21, 0.164, 15.658], [3.887, 9.78, 12.891], [9.541, 7.317, 16.614], [6.293, 3.273, 16.167], [4.071, 0.335, 19.586], [0.914, 8.05, 15.113], [6.603, 10.023, 15.824], [9.61, 0.659, 18.769], [1.363, 2.846, 13.253], [3.453, 3.12, 10.212], [3.499, 9.133, 18.079]]}, "structure_after_r2SCAN": {"cell_angstrom": [10.5, 10.5, 29.0], "elements": "Si O O O O Si O Si O O O O O O O O Si O O O O Si Si O Si Si Si Si O O O O O O O O O Si O O O Si Si O O O Si O Si Si Si Si O O Si O O O O O O O Si Si O O Si Si O Si O O O O O O O Hf O O O O O O Hf Hf Hf Hf Hf Hf Hf O O Hf Hf Hf Hf Hf Hf Hf Hf Hf Hf O O O O O Hf O O O Hf O O Hf O O O O O O O O O O O O O Hf O O Hf O O O O O Hf O O O O O O O O O O O La O Sr La Sr La O La O Sr Sr O", "tags": "000001100110010111111111100010001000000110111110011101001001010011111110221112121112121112222121111112212212211121221112221222122211222211122112111111111111111111", "positions_angstrom": [[9.438, 1.567, 7.331], [3.667, 6.087, 7.491], [10.252, 8.343, 5.711], [7.912, 2.169, 7.484], [0.241, 3.894, 8.613], [0.69, 9.91, 10.804], [5.722, 0.648, 13.943], [0.986, 3.529, 7.239], [6.335, 0.138, 7.246], [9.711, 3.803, 13.37], [5.195, 5.394, 11.931], [3.45, 8.221, 9.014], [4.907, 9.695, 5.354], [1.473, 2.291, 10.68], [9.073, 8.654, 8.21], [1.432, 4.841, 15.045], [1.594, 6.287, 14.326], [6.536, 9.852, 10.201], [1.146, 5.47, 10.282], [5.277, 4.73, 14.679], [1.395, 9.622, 12.22], [4.769, 6.686, 11.105], [6.496, 1.748, 13.064], [10.124, 0.636, 11.054], [10.106, 4.916, 9.917], [6.342, 1.71, 7.601], [2.511, 9.424, 8.424], [1.383, 8.343, 5.914], [5.492, 3.014, 12.788], [2.467, 2.821, 7.362], [5.47, 8.047, 7.294], [5.261, 2.635, 6.785], [7.047, 1.393, 11.59], [9.355, 0.16, 6.551], [1.267, 4.969, 6.565], [10.402, 2.577, 6.476], [9.43, 6.233, 8.951], [3.481, 10.419, 5.766], [10.253, 1.352, 8.725], [1.786, 10.169, 9.626], [7.371, 4.837, 13.025], [2.72, 5.62, 6.244], [9.078, 2.942, 14.64], [9.547, 3.372, 10.522], [5.892, 1.805, 9.178], [5.212, 6.441, 9.546], [2.04, 5.708, 11.586], [7.583, 8.795, 5.966], [6.082, 9.27, 6.431], [5.954, 0.825, 10.514], [5.812, 4.561, 13.156], [9.202, 7.722, 9.512], [2.229, 6.995, 5.481], [7.701, 2.219, 14.06], [9.071, 9.065, 6.622], [2.196, 9.582, 5.196], [5.48, 8.027, 11.671], [1.453, 8.596, 7.52], [3.56, 4.339, 5.578], [2.687, 4.366, 12.139], [3.37, 10.364, 7.406], [10.322, 8.516, 10.469], [4.518, 7.212, 8.303], [3.714, 2.834, 6.265], [7.853, 7.708, 10.417], [9.388, 5.622, 11.405], [6.951, 8.709, 11.295], [8.936, 5.184, 12.882], [8.629, 3.964, 15.782], [10.467, 2.054, 10.19], [4.48, 0.835, 11.125], [3.457, 1.497, 5.335], [0.506, 9.083, 21.458], [4.01, 1.309, 21.666], [3.882, 3.528, 17.227], [2.753, 5.143, 19.441], [9.179, 6.34, 14.009], [7.509, -0.163, 23.047], [8.015, 0.754, 16.691], [7.505, 9.082, 21.46], [4.522, 0.94, 17.266], [3.194, 6.546, 14.441], [2.444, 2.403, 19.847], [5.757, 6.243, 23.478], [7.883, 1.142, 18.688], [4.008, -0.165, 23.046], [3.119, 8.195, 15.942], [7.491, 8.073, 18.97], [2.923, 1.304, 16.221], [2.257, 7.674, 21.943], [9.258, 2.427, 21.962], [9.256, 3.801, 23.432], [2.259, 0.987, 23.482], [0.811, 5.245, 19.574], [5.758, 7.673, 21.942], [0.641, 8.779, 19.04], [10.032, 0.193, 16.374], [3.45, 4.674, 15.586], [7.159, 4.348, 19.43], [4.01, 3.522, 19.208], [3.909, 6.803, 18.884], [7.507, 5.093, 23.057], [4.007, 5.094, 23.056], [5.622, 7.671, 19.736], [9.257, 6.242, 23.478], [5.756, 9.048, 23.409], [3.523, 6.245, 16.974], [2.255, 3.801, 23.431], [5.758, 2.425, 21.963], [9.277, 9.491, 15.001], [4.783, 8.578, 15.061], [1.775, -0.053, 19.369], [0.507, 5.093, 23.056], [0.625, 9.132, 17.13], [4.005, 3.833, 21.477], [0.508, -0.163, 23.046], [7.744, 7.937, 17.038], [5.343, 5.103, 19.143], [9.302, 8.122, 19.821], [0.506, 3.835, 21.476], [5.757, 3.802, 23.431], [7.508, 3.835, 21.476], [2.262, 7.664, 19.846], [0.508, 1.312, 21.667], [9.26, 9.046, 23.41], [2.256, 6.243, 23.476], [3.171, 2.692, 14.864], [4.008, 6.557, 21.661], [0.506, 6.556, 21.659], [9.258, 7.672, 21.943], [5.639, 2.424, 19.859], [9.197, 2.274, 19.9], [2.259, 2.426, 21.962], [9.258, 0.985, 23.484], [7.507, 6.556, 21.66], [7.509, 1.311, 21.668], [0.395, 6.627, 18.285], [0.392, 3.735, 18.542], [0.637, 1.716, 19.097], [5.76, 0.986, 23.485], [2.258, 9.048, 23.411], [1.148, 1.468, 17.143], [7.358, 3.019, 18.059], [4.003, 9.082, 21.458], [10.16, 1.774, 14.932], [3.177, 6.851, 11.273], [8.093, 5.894, 18.788], [7.63, 9.058, 12.701], [6.771, -0.473, 18.94], [1.128, 6.403, 12.772], [9.972, 8.395, 13.169], [2.59, -0.362, 15.233], [3.804, 9.704, 12.9], [9.39, 6.141, 16.508], [6.197, 2.65, 16.063], [4.24, -0.168, 19.321], [0.969, 7.511, 15.147], [6.903, 9.423, 15.23], [9.72, 0.236, 18.527], [1.365, 2.618, 13.153], [3.614, 2.988, 10.294], [3.726, 8.593, 17.836]]}, "run_times": ["melt and quench of 2 cells with the learned potential PET-MAD, 64 runs (162 atoms): 2,197 to 5,242 s each on 4 vCPUs (AMD EPYC, Intel Xeon).", "r²SCAN relaxation, 128 runs (162 atoms): 117 to 1,333 s each on 16 vCPUs (AMD EPYC, Intel Xeon).", "HSE06 single point, 4 runs (162 atoms): 443 to 691 s each on 16 vCPUs (AMD EPYC)."]}